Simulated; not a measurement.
{"formula": "LaPt2Ga2", "space_group": "P4/nmm", "property": "optical response and colour of a metal", "method": {"name": "r²SCAN", "program": "dft", "known_error": "In our tests on 21 metals, its reflectance near 633 nm missed the measured one by 4 percentage points in the median, but by 19 to 28 in copper, TiN and AuAl₂, and in an earlier test by 38 in VN."}, "notes": ["The spectrum is that of independent particles, without local fields or spin–orbit coupling. The free electrons' damping isn't calculated, but taken as 0.1 eV. The transitions between bands are smeared by 0.1 eV, and their lifetimes, which would smooth peaks and dips, are left out.", "A reflectance is a flat surface's at normal incidence, and the colour is that of its mirror reflection in daylight. They and ε are means over polarisations. The film is free-standing and has that mean ε, and the sunlight is AM1.5G. The sphere is far smaller than the wavelength, and a value for a range is a mean over photon energy.", "r²SCAN misplaces the f levels of La, so the transitions from or to them are unreliable.", "The lowest plasmon is taken as the first energy at which ε₁ rises through zero with an ε₂ under 2, or under 5 if that zero is sharp. The strongest peak of energy loss can lie far higher. Over 8 eV ε₁ often grazes zero, so the plasmon can be many eV wide, and another zero could have counted. Its energy hasn't been tested against measurement."], "structure": {"origin_choice": 2, "cell": {"a": 4.373, "c": 10.218}, "sites": [["La", "2c", 0.25, 0.25, 0.253], ["Pt", "2a", 0.75, 0.25, 0], ["Pt", "2c", 0.25, 0.25, 0.63], ["Ga", "2b", 0.75, 0.25, 0.5], ["Ga", "2c", 0.25, 0.25, 0.8735]], "relaxed_in": "r²SCAN", "starting_structure": "a calculated one from the Alexandria database"}, "values": {"unscreened_plasma_energy_of_free_electrons_eV": 4.52, "least_unscreened_plasma_energy_over_polarisations_eV": 2.64, "polarisation_of_plasmon_and_onset": "across c", "lowest_plasmon_eV": 13.37, "interband_onset_eV": null, "reflectance_percent": {"450 nm": 46, "550 nm": 49, "633 nm": 59, "650 nm": 60}, "permittivity_at_633_nm": {"ε1": -6.0, "ε2": 13}, "interband_ε2": {"0.5 eV": 76, "0.75 eV": 50, "1 eV": 42, "1.25 eV": 23, "1.5 eV": 15, "2 eV": 12, "3 eV": 7.9, "5 eV": 7.7}, "plasmonic_quality_−ε1/ε2_at_633_nm": 0.46, "colour_CIELAB": {"L*": 77, "a*": 4, "b*": 5, "C*": 7}, "sunlight_absorbed_by_an_opaque_piece_percent": 38, "daylight_through_a_10_nm_film_percent": 36, "width_of_hyperbolic_range_eV": 0.0, "absorption_of_a_small_sphere_in_water_um2_per_um3": {"400 to 700 nm": 23, "700 to 1350 nm": 6.0}, "mean_interband_ε2_from_800_to_2500_nm": 38}, "ground_state": {"method": "r²SCAN", "program": "dft", "energy_above_hull_meV_per_atom": 0, "magnetic_order": "none"}, "notes_on_the_results": {"notes": ["The free electrons' plasma energy is 4.52 eV (5.2 across c and 2.6 along c). The plasmon is given for light polarised across c, where the crystal conducts best. That polarisation's ε₁ first rises through zero at 3.21 eV, but with an ε₂ of 8.9 that is too damped to count as a plasmon. The lowest zero that is sharp, or has little loss, is the plasmon at 13.37 eV.", "For light polarised across c, the ε₂ of the transitions between bands is already over 1 at 0.3 eV, the lowest energy that is looked at, so no onset is given. A clear window, in which it stays under 1 just above the plasmon, is looked for only where the plasmon lies under 5 eV.", "At 633 nm, by axis, ε is −4.5 + 14i across c and −9.2 + 10i along c. Depending on the polarisation, it reflects 55% across c and 66% along c, a contrast of 10 points by the unrounded values.", "The absorption of a small sphere of it in water has no strong, clear peak between 0.5 and 5 eV, but rises to 60 μm² per μm³ by 5 eV. The sphere's plasmon needs ε₁ near −3.5 and a small ε₂.", "From 5.74 eV to 6.76 eV, ε₁ is negative for one polarisation and positive for another, and that is the widest of several such stretches. But to count as hyperbolic it has to be larger in size than ε₂ in both, and no such range is 0.05 eV wide. Within that stretch it comes nearest at 6.24 eV, where ε is 0.50 + 5.7i across c and −2.1 + 5.8i along c."]}, "run_times": {"this_property": ["r²SCAN single point with independent-particle optics (10 atoms, 294 k-points, 147-point k-mesh for the optics, 179 bands, k·p interpolation between the k-points): 1.9 min on 4 vCPUs (AMD EPYC)."]}}